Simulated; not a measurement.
{"formula": "SrCu2ZnAl", "space_group": "Imm2", "property": "optical response and colour of a metal", "method": {"name": "r²SCAN", "program": "dft", "known_error": "In our tests on 21 metals, its reflectance near 633 nm missed the measured one by 4 percentage points in the median, but by 19 to 28 in copper, TiN and AuAl₂, and in an earlier test by 38 in VN."}, "notes": ["The spectrum is that of independent particles, without local fields or spin–orbit coupling. The free electrons' damping isn't calculated, but taken as 0.1 eV. The transitions between bands are smeared by 0.1 eV, and their lifetimes, which would smooth peaks and dips, are left out.", "A reflectance is a flat surface's at normal incidence, and the colour is that of its mirror reflection in daylight. They and ε are means over polarisations. The film is free-standing and has that mean ε, and the sunlight is AM1.5G. The sphere is far smaller than the wavelength, and a value for a range is a mean over photon energy.", "r²SCAN puts the filled d bands of Cu too high, so any transitions from them begin too low, in a true metal by some tenths of an eV.", "The lowest plasmon is taken as the first energy at which ε₁ rises through zero with an ε₂ under 2, or under 5 if that zero is sharp. The strongest peak of energy loss can lie far higher. Over 8 eV ε₁ often grazes zero, so the plasmon can be many eV wide, and another zero could have counted. Its energy hasn't been tested against measurement."], "structure": {"cell": {"a": 4.1, "b": 4.282, "c": 10.781}, "sites": [["Sr", "2a", 0, 0, 0], ["Cu", "2a", 0, 0, 0.3809], ["Cu", "2b", 0, 0.5, 0.2565], ["Zn", "2a", 0, 0, 0.6215], ["Al", "2b", 0, 0.5, 0.7556]], "relaxed_in": "r²SCAN", "starting_structure": "a calculated one from the Alexandria database"}, "values": {"unscreened_plasma_energy_of_free_electrons_eV": 5.79, "least_unscreened_plasma_energy_over_polarisations_eV": 4.49, "polarisation_of_plasmon_and_onset": "along a", "lowest_plasmon_eV": 11.68, "interband_onset_eV": null, "reflectance_percent": {"450 nm": 62, "550 nm": 75, "633 nm": 76, "650 nm": 76}, "permittivity_at_633_nm": {"ε1": -17, "ε2": 14}, "interband_ε2": {"0.5 eV": 44, "0.75 eV": 39, "1 eV": 39, "1.25 eV": 32, "1.5 eV": 23, "2 eV": 13, "3 eV": 6.0, "5 eV": 4.2}, "plasmonic_quality_−ε1/ε2_at_633_nm": 1.2, "colour_CIELAB": {"L*": 89, "a*": -2, "b*": 9, "C*": 10}, "sunlight_absorbed_by_an_opaque_piece_percent": 27, "daylight_through_a_10_nm_film_percent": 33, "width_of_hyperbolic_range_eV": 0.0, "absorption_of_a_small_sphere_in_water_um2_per_um3": {"400 to 700 nm": 25, "700 to 1350 nm": 3.7}, "mean_interband_ε2_from_800_to_2500_nm": 35}, "ground_state": {"method": "r²SCAN", "program": "dft", "energy_above_hull_meV_per_atom": 116, "magnetic_order": "none"}, "notes_on_the_results": {"notes": ["The free electrons' plasma energy is 5.79 eV (6.8 along a, 5.9 along b and 4.5 along c). The plasmon is given for light polarised along a, where the crystal conducts best. With the transitions between bands, the lowest plasmon lies at 11.68 eV, where that polarisation's ε₁ rises through zero and ε₂, with the free electrons' part, is 0.80.", "For light polarised along a, the ε₂ of the transitions between bands is already over 1 at 0.3 eV, the lowest energy that is looked at, so no onset is given. A clear window, in which it stays under 1 just above the plasmon, is looked for only where the plasmon lies under 5 eV.", "At 633 nm, by axis, ε is −19 + 9.7i along a, −15 + 19i along b and −15 + 13i along c. Depending on the polarisation, it reflects 83% along a, 71% along b and 74% along c, a contrast of 11 points by the unrounded values.", "The absorption of a small sphere of it in water has no strong, clear peak between 0.5 and 5 eV, but rises to 117 μm² per μm³ by 5 eV. The sphere's plasmon needs ε₁ near −3.5 and a small ε₂.", "From 0.70 eV to 0.89 eV, ε₁ is negative for one polarisation and positive for another. But to count as hyperbolic it has to be larger in size than ε₂ in both, and no such range is 0.05 eV wide. Within that stretch it comes nearest at 0.76 eV, where ε is −63 + 56i along a, −50 + 35i along b and 9.4 + 51i along c."]}, "run_times": {"this_property": ["r²SCAN single point with independent-particle optics (5 atoms, 768 k-points, 384-point k-mesh for the optics, 67 bands, k·p interpolation between the k-points): 40 s on 4 vCPUs (AMD EPYC)."]}}